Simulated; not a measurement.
{"formula": "Bi3AmRu4O14", "space_group": "R-3m", "property": "magnetic ground state among collinear orders", "method": {"name": "r²SCAN", "program": "dft", "known_error": "On compounds of Ce, Yb and the actinides in our tests, it told rightly whether a magnet has a net moment or is an antiferromagnet in 29 of 41, and gave moments to 30 of 43 that have no magnetic order."}, "notes": ["The moments are spins alone, and a site's is that within a sphere whose radius is about 0.4 of its atom's shortest bond. That holds only a third to three quarters of a 4d or 5d ion's spin.", "A label such as Ru1 counts that element's sites, in the structure's order.", "The values with spin–orbit coupling rest on a further run, with no atom moved and the spins started along c. All the others leave it out.", "The polarisation is averaged over about 0.1 eV.", "Nearly all the compounds of Am from which the hull is built are copies of like elements' compounds, so a missing competing phase is likelier than usual.", "A partly filled 5f shell has several states in r²SCAN, and a calculation can end in one that is up to 0.1 eV per atom above the lowest, with another gap and another ranking of the magnetic orders. In our tests against measurement, r²SCAN bound trivalent americium too weakly, by about 0.8 eV for each Am atom, and tetravalent by 0.4. So it can make americium divalent where it really isn't.", "The moments on americium are the spins alone, without the orbital moment. In trivalent americium, the usual kind, the orbital moment cancels the spin, so americium may really have no moment.", "Without a U, r²SCAN can turn an insulating oxide or halide with moments into a metal.", "The magnetic orders were compared without spin–orbit coupling, which is strong on Ru, and can change which is lowest.", "r²SCAN can give a metal moments that are too large, or that the real one lacks, and can choose the wrong order."], "caution": "Some of these results are doubtful; see the notes after them.", "structure": {"cell": {"a": 7.271, "c": 18.03}, "sites": [["Bi", "9d", 0.5, 0, 0.5], ["Am", "3a", 0, 0, 0], ["Ru", "3b", 0, 0, 0.5], ["Ru", "9e", 0.5, 0, 0], ["O", "6c", 0, 0, 0.1227], ["O", "18h", 0.1356, 0.8644, 0.6943], ["O", "18h", 0.135, 0.865, 0.4426]], "relaxed_in": "r²SCAN", "starting_structure": "a guess, made by putting other elements into another crystal's structure, with its cell estimated from like compounds, by learned potentials and a fit to DFT's volumes"}, "values": {"magnetic_order": "ferrimagnetic", "kind_of_order_is_decided_in_this_method": true, "net_moment_μB_per_formula_unit": 5.53, "magnetisation_T": 0.23, "site_moments_μB": {"Am": 5.22, "Ru1": 0.94, "Ru2": [0.92, -1.03], "O2": [-0.03, -0.13], "O3": [0.1, 0.01]}, "spin_polarisation_at_fermi_level_percent": 28, "with_spin_orbit": {"sizes_of_spin_moments_μB": {"Am": 5.0, "Ru": 0.94}, "net_spin_moment_μB_per_formula_unit": 5.34}, "without_it_on_the_same_k_points": {"sizes_of_spin_moments_μB": {"Am": 5.22, "Ru": 0.98}, "net_spin_moment_μB_per_formula_unit": 5.65}, "list_of_orders": [{"order": "the ground state's order (spins opposed in 2/3 of the Am–Ru2 pairs at 3.64 Å, 2/3 of the Ru2–Ru2 pairs at 3.64 Å and 2/3 of the Ru1–Ru2 pairs at 3.67 Å)", "energy_meV_per_magnetic_atom": -42}, {"order": "spins opposed in 1/3 of the Am–Ru2 pairs at 3.64 Å, 2/3 of the Ru2–Ru2 pairs at 3.64 Å and 2/3 of the Ru1–Ru2 pairs at 3.67 Å", "energy_meV_per_magnetic_atom": -31}, {"order": "spins opposed in all of the Am–Ru2 pairs at 3.64 Å, none of the Ru2–Ru2 pairs at 3.64 Å and all of the Ru1–Ru2 pairs at 3.67 Å", "energy_meV_per_magnetic_atom": -24}, {"order": "spins opposed in none of the Am–Ru2 pairs at 3.64 Å, none of the Ru2–Ru2 pairs at 3.64 Å and all of the Ru1–Ru2 pairs at 3.67 Å", "energy_meV_per_magnetic_atom": 0}, {"order": "Am opposed to Ru (spins opposed in all of the Am–Ru2 pairs at 3.64 Å, none of the Ru2–Ru2 pairs at 3.64 Å and none of the Ru1–Ru2 pairs at 3.67 Å)", "energy_meV_per_magnetic_atom": 27}]}, "ground_state": {"method": "r²SCAN", "program": "dft", "energy_above_hull_meV_per_atom": 8}, "notes_on_the_results": {"notes": ["By their coarse meshes of k-points, the list's energies can be several meV off.", "Spins are opposed in 2/3 of the Am–Ru2 pairs at 3.64 Å and in 2/3 of the Ru2–Ru2 pairs at 3.64 Å.", "This is the lowest state found from ten collinear starts. The list's distances and energies, per Am or Ru atom, are from rougher runs with fewer k-points, on the structure relaxed from parallel spins. With the two compared states relaxed and with the full k-points, this state lies 42 meV per Am or Ru atom below the state that parallel spins led to. Some spins of a parallel start turned over by themselves, so there is no relaxed parallel state to compare with. The list leaves out further states, from −18.1 up.", "In its magnetic order, a distortion shifts atoms by up to 0.02 Å, which is averaged out in the structure that is given. Before that averaging, Am has 8 O (2 at 2.21, 2 at 2.52 and 4 at 2.55 Å).", "r²SCAN puts the filled 5f levels of americium too high and the empty ones too low, which can close a gap, and then makes its magnetic order and spin polarisation unreliable."]}}